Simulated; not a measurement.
{"formula": "Sr2Ir3ZnSi4", "space_group": "P-4m2", "property": "relaxed structure and formation energy", "method": {"name": "r²SCAN", "program": "dft", "known_error": "On alloys and other crystals with few anions or none in our tests, it missed measured formation enthalpies by 0.05 eV per atom and volumes by 1.5% on average. Its competing phases and elements may have used any of our builds. Put on one zero, their energies agreed within 0.13 meV per atom in nine of ten, but about one magnetic run in fifty ended in another state."}, "notes": ["A learned potential took the relaxation's first steps, and DFT finished it. No distortion of lower symmetry was looked for, except any that an order of spins or orbitals brings, so the crystal may be unstable against one.", "The values with spin–orbit coupling rest on a further run, with no atom moved. All the others leave it out.", "The hull is built from a list of measured and predicted phases of these elements, in the same method. Most of those were relaxed by a learned potential and then loosely by DFT, which in a few left the potential's cell as it was.", "In our tests the cohesive energies of 22 transition metals missed by 0.4 eV per atom on average, and a compound carries its elements' errors in proportion.", "The states at the Fermi level are averaged over about 0.1 eV.", "A label such as Ir1 counts that element's sites, in the structure's order.", "The formation energy is relative to fcc Sr (ferromagnetic in r²SCAN, unlike the real metal; the moments lower that metal by about 8 meV per Sr atom), fcc Ir, hcp Zn and diamond Si.", "Our list of phases has no other structure of this formula, so none was compared."], "values": {"formation_energy_eV_per_atom": -0.687, "energy_above_hull_meV_per_atom": 122, "cohesive_energy_eV_per_atom": 5.2, "band_gap_eV": 0.0, "states_at_fermi_level_per_eV_per_atom": 0.56, "unenhanced_sommerfeld_coefficient_mJ_per_K2_per_mol_of_atoms": 1.32, "density_g_per_cm3": 8.63, "volume_Å3_per_atom": 17.88, "magnetic_order": "none", "formation_energy_with_spin_orbit_eV_per_atom": -0.681, "band_gap_with_spin_orbit_eV": 0.0, "states_at_fermi_level_with_spin_orbit_per_eV_per_atom": 0.53, "dimensions_of_bonding": 3, "is_polar": false, "nearest_neighbours_Å": {"Ir–Si": 2.43, "Zn–Si": 2.5, "Sr–Si": 3.21}, "neighbours": {"Sr": "8 Si (4 at 3.21 and 4 at 3.27 Å), 6 Ir (4 at 3.23 and 2 at 3.32 Å) and 2 Zn at 3.32 Å [1 more Si at 3.93 Å]", "Ir1": "4 Si at 2.50 Å, 4 Zn at 2.97 Å and 4 Sr at 3.32 Å", "Ir2": "5 Si (4 at 2.43 and 1 at 2.49 Å) and 4 Sr at 3.23 Å", "Zn": "4 Si at 2.50 Å, 4 Ir at 2.97 Å and 4 Sr at 3.32 Å", "Si1 and Si2": "4 Ir at 2.43 Å, 4 Si at 2.97 Å and 4 Sr at 3.27 Å", "Si3": "3 Ir (1 at 2.49 and 2 at 2.50 Å), 2 Zn at 2.50 Å and 4 Sr at 3.21 Å"}, "shortest_distances_of_other_pairs_Å": {"Ir–Ir": 3.86}, "lowest_mixture_of_other_formulas": [{"formula": "SrIr2Si2", "space_group": "I4/mmm", "share_of_atoms": 0.75, "formation_energy_eV_per_atom": -0.959, "structure_is_by_analogy": true}, {"formula": "SrZn2Si2", "space_group": "I4/mmm", "share_of_atoms": 0.25, "formation_energy_eV_per_atom": -0.361, "structure_is_by_analogy": true}], "energy_above_that_mixture_meV_per_atom": 122}, "structure": {"cell": {"a": 4.194, "c": 10.166}, "sites": [["Sr", "2g", 0, 0.5, 0.2529], ["Ir", "1a", 0, 0, 0], ["Ir", "2g", 0, 0.5, 0.6217], ["Zn", "1b", 0.5, 0.5, 0], ["Si", "1c", 0.5, 0.5, 0.5], ["Si", "1d", 0, 0, 0.5], ["Si", "2g", 0, 0.5, 0.8668]], "relaxed_in": "r²SCAN", "before_relaxation": {"source": "a calculated one from the Alexandria database", "space_group": "P-4m2", "cell": {"a": 4.237, "c": 10.164}, "sites": [["Sr", "2g", 0, 0.5, 0.2536], ["Ir", "1a", 0, 0, 0], ["Ir", "2g", 0, 0.5, 0.621], ["Zn", "1b", 0.5, 0.5, 0], ["Si", "1c", 0.5, 0.5, 0.5], ["Si", "1d", 0, 0, 0.5], ["Si", "2g", 0, 0.5, 0.8654]]}}, "notes_on_the_results": {"notes": ["No lower state came from starting with parallel or opposed spins."]}, "run_times": {"relaxation_and_ground_state": ["The learned potential PET-MAD, first guess at the structure, which DFT may not use (10 atoms): 13 s on 4 vCPUs (Intel Xeon).", "r²SCAN single point, 8 runs (10 atoms): from 9 s (196 k-points, light settings) to 18 s (196 k-points, spin-polarised, light settings) on 4 vCPUs, summing to 1.9 min.", "r²SCAN single point, 3 runs (20 atoms, spin-polarised, light settings): from 16 s (100 k-points) to 23 s (128 k-points) on 16 vCPUs, summing to 61 s.", "r²SCAN relaxation (10 atoms, 256 k-points, 5 steps): 8 s on 16 vCPUs (AMD EPYC).", "r²SCAN single point with band energies (10 atoms, 256 k-points, bands at 126 k-points): 12 s on 16 vCPUs (Intel Xeon).", "r²SCAN single point with density of states (10 atoms, 147 k-points, 1,176-point k-mesh for the density of states): 20 s on 4 vCPUs (AMD EPYC).", "r²SCAN+SOC single point with density of states (10 atoms, 147 k-points, 1,176-point k-mesh for the density of states): 29 s on 16 vCPUs (AMD EPYC).", "Together these used 39 vCPU-minutes."]}}